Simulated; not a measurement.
{"formula": "K2AgIn3Se6", "space_group": "C2/c", "property": "the gap in a hybrid that is tuned to an exact condition in this crystal", "method": {"name": "an optimally tuned hybrid, starting from the crystal as relaxed in r²SCAN+rVV10", "program": "Our DFT code; Quantum ESPRESSO 7.5 and the patched development version 8.0dev_s227 for the tuning; Wannier90 4.0.3", "run_in": "an optimally tuned hybrid with spin–orbit coupling", "in_general": "It is a PBE-based variant of Wing et al.'s hybrid (arXiv:2012.03278). Exact exchange has a share 1/ε∞ at long range. At short range it is tuned until removing an electron from a valence Wannier function costs its level's depth. Elements beyond Ni bring spin–orbit coupling. On 16 simple solids' measured cells, ours missed measured gaps by 0.13 eV on average, 0.4 at worst, allowing for omitted zero-point motion. Quantum ESPRESSO gives the energies, Wannier90 the function, pydefect the images' term and our DFT code the bands. Our own scripts find the share and the function's level and spread, and take spin–orbit coupling and off-mesh edges from a simpler hybrid.", "caveats": ["With r²SCAN's permittivity in place of a hybrid's, this version's gaps lay 0.1 eV under the published method's on average in 16 solids, and 0.3 eV under at most."]}, "notes": ["The crystal as relaxed in r²SCAN+rVV10 was calculated, with no atom moved, in a hybrid based on PBE whose share of exact exchange changes smoothly with the distance between electrons, from one value to another, and is half-way at 1.3 Å. That distance, set by a range parameter of 0.2 per bohr, is held fixed. Quantum ESPRESSO and Wannier90 tuned the share, and our DFT code gave the bands."], "values": {"band_gap_by_the_optimally_tuned_hybrid_in_eV": 2.69, "excess_of_the_least_direct_gap_over_the_band_gap_by_the_optimally_tuned_hybrid_in_eV": 0, "tuned_share_of_exact_exchange_at_short_range_in_%": 35.9, "spread_of_the_Wannier_function_that_it's_tuned_on_in_Å²": 2.34}, "structure": {"cell": {"a": 11.674, "b": 11.668, "c": 21.268, "beta": 98.1}, "sites": [["K", "8f", 0.07, 0.1775, 0.0837], ["K", "8f", 0.1545, 0.4504, 0.4163], ["Ag", "4e", 0, 0.0628, 0.25], ["Ag", "4e", 0, 0.5667, 0.25], ["In", "8f", 0.0355, 0.1845, 0.8901], ["In", "8f", 0.2132, 0.4364, 0.6107], ["In", "8f", 0.247, 0.186, 0.75], ["Se", "8f", 0.046, 0.3345, 0.5375], ["Se", "8f", 0.0995, 0.4258, 0.1743], ["Se", "8f", 0.118, 0.0531, 0.6736], ["Se", "8f", 0.1396, 0.2018, 0.3262], ["Se", "8f", 0.1565, 0.0363, 0.9628], ["Se", "8f", 0.1563, 0.317, 0.8267]], "relaxed_in": "r²SCAN+rVV10", "starting_structure": "a calculated one from the Materials Project"}, "notes_on_the_results": {"notes": ["At long range the share is 18.8%, the inverse of the electronic permittivity, which by perturbation theory in r²SCAN is 5.32, the mean of the principal values 4.90, 5.52 and 5.55.", "The share at short range was tuned on a Wannier function of the topmost isolated valence bands (20 per formula unit). Of the functions nearest to Se, which make up 75% of the levels near the valence top, it had the highest mean level in a first trial. Its centre is at Se, and its spread is 2.34 Å².", "In exact theory, taking an electron out of the highest filled level costs just that level's depth. A solid's bands are too spread out to show whether a hybrid obeys this, so it is asked of the function. In a cell of 96 atoms, with 0.22 eV added for the hole's periodic images, taking the electron out cost 0.15 eV more than the depth at a share of 28%, and 0.02 eV more than the depth at a share of 35%. A straight line through those gives the tuned share, 35.9%. An error of a tenth in the images' term would move that by 1.2 points.", "Band gap in the tuned hybrid, with spin–orbit coupling: 2.69 eV, direct, at Γ. Without the coupling the band gap is 2.81 eV."]}, "run_times": {"this_calculation": ["Our DFT code, r²SCAN DFPT permittivity and Born charges with their ground state (48 atoms, 16 k-points, further k-points of its own for the field's response): 4.8 min on 16 vCPUs (AMD EPYC).", "pydefect, image-charge correction: 1 s on 4 vCPUs (AMD EPYC).", "Our DFT code, PBE-based global hybrid single point (48 atoms, 4 k-points): 11 min on 32 vCPUs (Intel Xeon).", "Our DFT code, range-separated hybrid single point (48 atoms, 4 k-points): 10 min on 32 vCPUs (Intel Xeon).", "Our DFT code, r²SCAN+SOC single point with band energies (48 atoms, 9 k-points, with a search for the band edges over many further k-points): 2.0 min on 16 vCPUs (AMD EPYC).", "Our DFT code, PBE-based global hybrid+SOC single point (48 atoms, 4 k-points): 84 min on 32 vCPUs (AMD EPYC)."]}}